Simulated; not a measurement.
{"formula": "C6H4Ag2N8", "space_group": "Pna2_1", "property": "refractive index and optical absorption", "method": {"name": "r²SCAN+rVV10 by independent particles, moved to HSE06's gap, without excitons, local fields, phonons or spin–orbit coupling", "program": "dft", "known_error": "In our tests on 54 crystals with direct gaps over 1.2 eV, it missed the refractive index measured below the gap by 3% on average, while Abbe numbers were about a quarter too high, and absorption near the edge was often only half the measured."}, "notes": ["Local fields, which are strong in a molecule or a molecular ion, would lower the index most along its bonds, and can halve the birefringence.", "The onsets share the error of HSE06's gap. In our tests on 80 compounds of Cu or Ag, HSE06 missed the measured gap by 0.35 eV on average, and was usually too narrow.", "Coordinates of k are in the reciprocal axes of the conventional cell.", "The remaining notes are on the crystal's structure and ground state.", "r²SCAN makes azides too stable beside N₂. So an azide can seem stable though the real one would release energy by giving off N₂.", "The gap in r²SCAN+rVV10 is typically 20 to 30% too narrow, by our tests."], "caution": "The crystal's structure or ground state is in some doubt; see the notes after the results.", "structure": {"cell": {"a": 12.65, "b": 3.493, "c": 19.871}, "sites": [["Ag", "4a", 0.1447, 0.1579, 0], ["Ag", "4a", 0.15, 0.7929, 0.3896], ["C", "4a", 0.1386, 0.6438, 0.6753], ["C", "4a", 0.1427, 0.3927, 0.7907], ["C", "4a", 0.1543, 0.9729, 0.1542], ["C", "4a", 0.1883, 0.7113, 0.6145], ["C", "4a", 0.1969, 0.9052, 0.2173], ["C", "4a", 0.1964, 0.4846, 0.7281], ["N", "4a", 0.0079, 0.6694, 0.0359], ["N", "4a", 0.0194, 0.2742, 0.8595], ["N", "4a", 0.0374, 0.3787, 0.7966], ["N", "4a", 0.0693, 0.305, 0.5036], ["N", "4a", 0.1101, 0.2265, 0.8917], ["N", "4a", 0.1491, 0.2803, 0.4725], ["N", "4a", 0.1889, 0.2986, 0.8491], ["N", "4a", 0.2103, 0.1219, 0.1032], ["H", "4a", 0.0558, 0.7122, 0.6817], ["H", "4a", 0.0734, 0.8957, 0.1426], ["H", "4a", 0.1461, 0.8384, 0.573], ["H", "4a", 0.1472, 0.7795, 0.2559]], "relaxed_in": "r²SCAN+rVV10", "starting_structure": "a measured one from the Crystallography Open Database"}, "values": {"refractive_index_at_long_wavelengths": 1.96, "electronic_permittivity": 3.86, "refractive_index_at_589_nm": 2.03, "refractive_index_at_589_nm_by_polarisation": {"along a": 2.2, "along b": 1.72, "along c": 2.14}, "birefringence_at_long_wavelengths": 0.435, "birefringence_at_589_nm": 0.485, "abbe_number": 18, "onset_of_direct_absorption_at_1_per_μm_eV": 3.19, "onset_above_band_gap_eV": 0.35, "onset_of_direct_absorption_at_10_per_μm_eV": 4.83, "direct_absorption_at_589_nm_per_μm": 0, "efficiency_of_an_ideal_solar_cell_0.5_μm_thick_by_direct_absorption_percent": 2.9}, "ground_state": {"method": "r²SCAN+rVV10", "program": "dft", "energy_above_hull_meV_per_atom": 359, "magnetic_order": "none"}, "notes_on_the_results": {"notes": ["Every transition is moved up by 1.09 eV, which makes the least direct gap 3.02 eV, as in HSE06. The band gap in HSE06 is 2.84 eV, and without phonons nothing is absorbed between the two.", "The transition across r²SCAN+rVV10's least direct gap, at the zone-boundary point k = (0, 0.5, 0.5), is weak: its Kane energy 2|p|²/m is 0.02 eV, as a mean over polarisations (0.01 along a, 0.05 along b and 0.00 along c). Several states lie at each end, and the Kane energy is summed over those at one end. The first transition at that point whose mean Kane energy is 1 eV or more lies 1.83 eV higher.", "Some polarisation reaches 1 per μm at 3.15 eV, and at 3.27 eV all of them do, a spread of 0.12 eV. By axis, it is first reached at 3.26 eV along a, 3.27 eV along b and 3.15 eV along c.", "Up to 10 eV, the mean ε₂, smoothed by 0.1 eV, has 5 peaks, of which the lowest in energy and the most prominent are 0.40 at 3.5 eV, 6.1 at 5.0 eV, 5.4 at 5.6 eV and 6.0 at 6.4 eV.", "Sunlight (AM1.5G) offers 2.8 mA/cm² above the band gap of 2.84 eV, of which a film 500 nm thick on a mirror, with no reflection at its front, absorbs 1.2 by direct transitions. With only the radiative loss of a perfect absorber with that gap, a film's efficiency would be 2.9%.", "The remaining notes are on the crystal's structure and ground state.", "Its volume ends 5% smaller than in the measured structure from which it began."]}, "run_times": {"this_property": ["HSE06 single point with band energies (80 atoms, 10 k-points, bands at 6 k-points): 2.2 min on 32 vCPUs (Intel Xeon).", "r²SCAN+rVV10 single point with independent-particle optics (80 atoms, 24 k-points, 416 bands, k·p interpolation between the k-points): 3.1 min on 16 vCPUs (Intel Xeon).", "r²SCAN+rVV10 single point with independent-particle optics (80 atoms, 24 k-points, 1 k-point for the optics, 106 empty bands): 1.9 min on 16 vCPUs (Intel Xeon).", "Together these used 2.5 vCPU-hours."]}}